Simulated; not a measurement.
{"formula": "Ca6Mg2P", "space_group": "Fm-3m", "property": "magnetic ground state among collinear orders", "method": {"name": "r²SCAN", "program": "dft", "known_error": "On metals with no moment on V to Ni or in an f shell in our tests, it told rightly whether a magnet has a net moment or is an antiferromagnet in 4 of 7, gave moments to 7 of 18 that have no magnetic order, and made weak magnets' moments several times too large. Its competing phases and elements may have used any of our builds. Put on one zero, their energies agreed within 0.13 meV per atom in nine of ten, but about one magnetic run in fifty ended in another state."}, "notes": ["This is the lowest state found from two collinear starts."], "caution": "Some of these results are doubtful; see the notes after them.", "values": {"magnetic_order": "ferromagnetic", "kind_of_order_is_decided_in_this_method": false, "net_moment_μB_per_formula_unit": 0.65, "magnetisation_T": 0.024, "spin_polarisation_at_fermi_level_percent": -7}, "structure": {"cell": {"a": 10.866}, "sites": [["Ca", "24e", 0.253, 0, 0], ["Mg", "8c", 0.25, 0.25, 0.25], ["P", "4a", 0, 0, 0]], "relaxed_in": "r²SCAN", "starting_structure": "a calculated one from the Alexandria database"}, "ground_state": {"method": "r²SCAN", "program": "dft", "energy_above_hull_meV_per_atom": 81}, "notes_on_the_results": {"notes": ["The polarisation is averaged over about 0.1 eV, and is negative since it favours the minority spin.", "The magnetic order is undecided, since no order with opposed spins was tried. The values are for parallel spins. The moment lies between the atoms. DFT often gives a metal weak moments that the real one lacks, so this one's may not be real."]}}